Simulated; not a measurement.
{"material": "β-Al₁.₅Ga₀.₅O₃/β-Ga₂O₃ on β-Al₁.₅In₀.₂₅Ga₀.₂₅O₃(010)", "family": "junctions of β-Ga₂O₃'s alloys", "design": {"substrate": "beta-Al1.5In0.25Ga0.25O3", "face": "010", "first": "beta-Al1.5Ga0.5O3", "second": "beta-Ga2O3"}, "junction": "β-Al₁.₅Ga₀.₅O₃/β-Ga₂O₃ on β-Al₁.₅In₀.₂₅Ga₀.₂₅O₃(010)", "structure": "β-gallia", "substrate": "β-Al₁.₅In₀.₂₅Ga₀.₂₅O₃", "face": "(010)", "method": {"program": "dft", "version": "0.2.0 for most permittivities and relaxations of superlattices", "settings": "PAW at 520 eV. Each layer is relaxed in r²SCAN as a strained bulk crystal. Its band edges are those of a dielectric-dependent hybrid, which is PBE0 with its share of exact exchange set once to the inverse of the layer's electronic permittivity in r²SCAN. r²SCAN adds the shifts from a finer k-mesh and from spin–orbit coupling. The potentials at the atoms of an r²SCAN superlattice line up the two layers, whose middles are held while the interfaces relax, and the barriers are the mean of its two interfaces'."}, "check_against_measurements": {"summary": "The barrier for electrons was compared with 10 measured junctions of β-(Al,Ga)₂O₃ on β-Ga₂O₃ (Bhuiyan et al., 2020, 2021 and 2023; Wakabayashi et al., 2018), each a valence offset from photoemission plus measured gaps, with up to 52% Al, which was rounded to eighths. Its mean error was 0.07 eV in a value and 0.12 eV in a change between two junctions, but nine of the ten come from one laboratory and are uncertain by 0.15 to 0.2 eV, and four are on (100), which isn't offered here since its calculated value depends by up to 0.2 eV on where the alloy's cell is cut. The barrier for holes, on which the type of alignment rests, failed its check, and the face's effect, alloys with In or more Al, other substrates and the gaps are unchecked.", "properties": {"barrier for electrons": {"bar": "met", "least_change_taken_as_resolved": "0.2 eV"}}, "failed": {"barrier for holes": "an error in a change of 0.133 eV, against a bar of 0.06 and 0.125 for predicting no change"}}, "warnings": "An alloy is one small ordered cell, the interfaces are undoped, and the atoms don't vibrate. Whether a layer could be grown, or would relax its strain, separate or take another structure, is untested.", "definitions": "The barrier for electrons is the second layer's conduction edge less the first's, and that for holes is the first's valence edge less the second's. Of the four methods, the last is the result, and the only one that the check against measurements speaks of. The substrate only sets the lattice in the plane. Strain is positive under tension, against a lattice that in an alloy is interpolated linearly between calculated ones.", "barriers_from_the_first_layer_into_the_second_eV": {"r²SCAN": {"electrons": -1.402, "holes": 0.248}, "HSE06": {"electrons": -1.329, "holes": 0.195}, "dielectric-dependent hybrid": {"electrons": -1.525, "holes": -0.159}, "that hybrid with spin–orbit coupling": {"electrons": -1.525, "holes": -0.159}}, "calculated_alignment": "straddling (type I)", "layers": [{"material": "β-Al₁.₅Ga₀.₅O₃", "is_an_ordered_model_of_an_alloy": true, "strains_along_the_cell_vectors_in_the_plane_percent": [0.92, 1.53], "principal_strains_in_the_plane_percent": [0.79, 1.87], "strain_along_the_growth_percent": -1.05, "mean_bonds_A": {"Al–O": 1.938, "Al–O in tetrahedra": 1.779, "Ga–O in tetrahedra": 1.846}, "electronic_permittivity_r2scan": 3.17, "share_of_exact_exchange": 0.316, "orbitals_of_the_edges_r2scan": {"valence": {"O 2p": 0.979, "Al 3p": 0.01}, "conduction": {"O 2s": 0.293, "O 2p": 0.088, "Al 3s": 0.256, "Al 3p": 0.016, "Ga 4s": 0.339, "Ga 4p": 0.007}}, "gap_eV": {"r²SCAN": 4.305, "HSE06": 5.436, "dielectric-dependent hybrid": 6.879, "that hybrid with spin–orbit coupling": 6.879}, "structure_before_relaxing_A": {"symbols": ["O", "O", "O", "O", "O", "O", "O", "O", "O", "O", "O", "O", "Al", "Al", "Al", "Al", "Al", "Al", "Ga", "Ga"], "cell": [[5.719, 0.0, 0.0], [-2.825538, 11.7665, 0.0], [0.0, 0.0, 2.918823]], "positions": [[0.162876, 1.941473, 0.0], [2.730979, 2.035605, 0.0], [0.068316, 5.836184, 0.0], [2.825146, 5.930316, 0.0], [0.162483, 9.730896, 0.0], [2.730585, 9.825028, 0.0], [4.237915, 0.047066, 1.459412], [1.575252, 3.847646, 1.459412], [4.143355, 3.941778, 1.459412], [-1.249893, 7.824723, 1.459412], [1.31821, 7.918855, 1.459412], [-1.344453, 11.719434, 1.459412], [2.962551, 4.00061, 0.0], [-0.069089, 7.76589, 0.0], [1.34368, 1.88264, 1.459412], [1.549782, 9.88386, 1.459412], [4.292307, 1.058985, 0.0], [-1.398845, 10.707515, 0.0], [0.013924, 4.824265, 1.459412], [2.879537, 6.942235, 1.459412]]}, "structure_after_relaxing_A": {"symbols": ["O", "O", "O", "O", "O", "O", "O", "O", "O", "O", "O", "O", "Al", "Al", "Al", "Al", "Al", "Al", "Ga", "Ga"], "cell": [[5.719, 0.0, 0.0], [-2.825538, 11.7665, 0.0], [0.0, 0.0, 2.911214]], "positions": [[0.176526, 1.841447, 0.0], [2.753719, 2.007815, 0.0], [0.073088, 5.921328, 0.0], [2.820374, 5.845172, 0.0], [0.139743, 9.758686, 0.0], [2.716935, 9.925053, 0.0], [4.233734, 0.068524, 1.455607], [1.576057, 3.776914, 1.455607], [4.111079, 3.930619, 1.455607], [-1.217617, 7.835882, 1.455607], [1.317405, 7.989586, 1.455607], [-1.340272, 11.697977, 1.455607], [2.92667, 3.963518, 0.0], [-0.033208, 7.802983, 0.0], [1.368495, 1.816302, 1.455607], [1.524967, 9.950199, 1.455607], [4.303078, 1.057976, 0.0], [-1.409616, 10.708524, 0.0], [0.004311, 4.81272, 1.455607], [2.889151, 6.953781, 1.455607]]}}, {"material": "β-Ga₂O₃", "is_an_ordered_model_of_an_alloy": false, "strains_along_the_cell_vectors_in_the_plane_percent": [-1.55, -1.25], "principal_strains_in_the_plane_percent": [-1.65, -1.02], "strain_along_the_growth_percent": 0.8, "mean_bonds_A": {"Ga–O": 1.988, "Ga–O in tetrahedra": 1.835}, "electronic_permittivity_r2scan": 3.75, "share_of_exact_exchange": 0.267, "orbitals_of_the_edges_r2scan": {"valence": {"O 2p": 0.985, "Ga 3d": 0.013}, "conduction": {"O 2s": 0.324, "O 2p": 0.012, "Ga 4s": 0.658, "Ga 4p": 0.006}}, "gap_eV": {"r²SCAN": 3.151, "HSE06": 4.302, "dielectric-dependent hybrid": 5.195, "that hybrid with spin–orbit coupling": 5.195}, "structure_before_relaxing_A": {"symbols": ["O", "O", "O", "O", "O", "O", "O", "O", "O", "O", "O", "O", "Ga", "Ga", "Ga", "Ga", "Ga", "Ga", "Ga", "Ga"], "cell": [[5.719, 0.0, 0.0], [-2.825538, 11.7665, 0.0], [0.0, 0.0, 3.063603]], "positions": [[0.162876, 1.941473, 0.0], [2.730979, 2.035605, 0.0], [0.068316, 5.836184, 0.0], [2.825146, 5.930316, 0.0], [0.162483, 9.730896, 0.0], [2.730585, 9.825028, 0.0], [4.237915, 0.047066, 1.531801], [1.575252, 3.847646, 1.531801], [4.143355, 3.941778, 1.531801], [-1.249893, 7.824723, 1.531801], [1.31821, 7.918855, 1.531801], [-1.344453, 11.719434, 1.531801], [2.962551, 4.00061, 0.0], [-0.069089, 7.76589, 0.0], [1.34368, 1.88264, 1.531801], [1.549782, 9.88386, 1.531801], [4.292307, 1.058985, 0.0], [-1.398845, 10.707515, 0.0], [0.013924, 4.824265, 1.531801], [2.879537, 6.942235, 1.531801]]}, "structure_after_relaxing_A": {"symbols": ["O", "O", "O", "O", "O", "O", "O", "O", "O", "O", "O", "O", "Ga", "Ga", "Ga", "Ga", "Ga", "Ga", "Ga", "Ga"], "cell": [[5.719, 0.0, 0.0], [-2.825538, 11.7665, 0.0], [0.0, 0.0, 3.063397]], "positions": [[0.152122, 1.952651, 0.0], [2.725099, 2.032288, 0.0], [0.054464, 5.845782, 0.0], [2.838998, 5.920718, 0.0], [0.168363, 9.734212, 0.0], [2.741339, 9.813849, 0.0], [4.251767, 0.037468, 1.531699], [1.581132, 3.850962, 1.531699], [4.154108, 3.930599, 1.531699], [-1.260647, 7.835901, 1.531699], [1.31233, 7.915538, 1.531699], [-1.358306, 11.729032, 1.531699], [2.967738, 4.002934, 0.0], [-0.074277, 7.763567, 0.0], [1.338493, 1.880317, 1.531699], [1.554969, 9.886184, 1.531699], [4.29111, 1.048169, 0.0], [-1.397649, 10.718332, 0.0], [0.015121, 4.835082, 1.531699], [2.878341, 6.931419, 1.531699]]}}], "superlattice": {"thicknesses_A": {"β-Al₁.₅Ga₀.₅O₃": 10.2, "β-Ga₂O₃": 10.7}, "atoms_held": [2, 5, 9, 12, 16, 19, 22, 25, 29, 32, 36, 39, 44, 47, 50, 53, 58, 61, 64, 67, 71, 74, 78, 81, 85, 88, 93, 96, 100, 103, 107, 110, 113, 116, 121, 124, 127, 130, 135, 138], "structure_before_relaxing_A": {"symbols": ["O", "O", "O", "O", "O", "O", "O", "O", "O", "O", "O", "O", "O", "O", "O", "O", "O", "O", "O", "O", "O", "O", "O", "O", "O", "O", "O", "O", "O", "O", "O", "O", "O", "O", "O", "O", "O", "O", "O", "O", "O", "O", "Al", "Al", "Al", "Al", "Al", "Al", "Al", "Al", "Al", "Al", "Al", "Al", "Al", "Al", "Al", "Al", "Al", "Al", "Al", "Al", "Al", "Ga", "Ga", "Ga", "Ga", "Ga", "Ga", "Ga", "O", "O", "O", "O", "O", "O", "O", "O", "O", "O", "O", "O", "O", "O", "O", "O", "O", "O", "O", "O", "O", "O", "O", "O", "O", "O", "O", "O", "O", "O", "O", "O", "O", "O", "O", "O", "O", "O", "O", "O", "O", "O", "Ga", "Ga", "Ga", "Ga", "Ga", "Ga", "Ga", "Ga", "Ga", "Ga", "Ga", "Ga", "Ga", "Ga", "Ga", "Ga", "Ga", "Ga", "Ga", "Ga", "Ga", "Ga", "Ga", "Ga", "Ga", "Ga", "Ga", "Ga"], "cell": [[5.719, 0.0, 0.0], [-2.825538, 11.7665, 0.0], [0.0, 0.0, 20.911138]], "positions": [[0.176526, 1.841447, 0.0], [0.176526, 1.841447, 2.911214], [0.176526, 1.841447, 5.822428], [0.176526, 1.841447, 8.733642], [2.753719, 2.007815, 2.911214], [2.753719, 2.007815, 5.822428], [2.753719, 2.007815, 8.733642], [0.073088, 5.921328, 0.0], [0.073088, 5.921328, 2.911214], [0.073088, 5.921328, 5.822428], [0.073088, 5.921328, 8.733642], [2.820374, 5.845172, 2.911214], [2.820374, 5.845172, 5.822428], [2.820374, 5.845172, 8.733642], [0.139743, 9.758686, 0.0], [0.139743, 9.758686, 2.911214], [0.139743, 9.758686, 5.822428], [0.139743, 9.758686, 8.733642], [2.716935, 9.925053, 2.911214], [2.716935, 9.925053, 5.822428], [2.716935, 9.925053, 8.733642], [4.233734, 0.068524, 1.455607], [4.233734, 0.068524, 4.366821], [4.233734, 0.068524, 7.278035], [1.576057, 3.776914, 1.455607], [1.576057, 3.776914, 4.366821], [1.576057, 3.776914, 7.278035], [1.576057, 3.776914, 10.189249], [4.111079, 3.930619, 1.455607], [4.111079, 3.930619, 4.366821], [4.111079, 3.930619, 7.278035], [-1.217617, 7.835882, 1.455607], [-1.217617, 7.835882, 4.366821], [-1.217617, 7.835882, 7.278035], [-1.217617, 7.835882, 10.189249], [1.317405, 7.989586, 1.455607], [1.317405, 7.989586, 4.366821], [1.317405, 7.989586, 7.278035], [-1.340272, 11.697977, 1.455607], [-1.340272, 11.697977, 4.366821], [-1.340272, 11.697977, 7.278035], [-1.340272, 11.697977, 10.189249], [2.92667, 3.963518, 0.0], [2.92667, 3.963518, 2.911214], [2.92667, 3.963518, 5.822428], [2.92667, 3.963518, 8.733642], [-0.033208, 7.802983, 2.911214], [-0.033208, 7.802983, 5.822428], [-0.033208, 7.802983, 8.733642], [1.368495, 1.816302, 1.455607], [1.368495, 1.816302, 4.366821], [1.368495, 1.816302, 7.278035], [1.524967, 9.950199, 1.455607], [1.524967, 9.950199, 4.366821], [1.524967, 9.950199, 7.278035], [1.524967, 9.950199, 10.189249], [4.303078, 1.057976, 0.0], [4.303078, 1.057976, 2.911214], [4.303078, 1.057976, 5.822428], [4.303078, 1.057976, 8.733642], [-1.409616, 10.708524, 2.911214], [-1.409616, 10.708524, 5.822428], [-1.409616, 10.708524, 8.733642], [0.004311, 4.81272, 1.455607], [0.004311, 4.81272, 4.366821], [0.004311, 4.81272, 7.278035], [2.889151, 6.953781, 1.455607], [2.889151, 6.953781, 4.366821], [2.889151, 6.953781, 7.278035], [2.889151, 6.953781, 10.189249], [0.152122, 1.952651, 11.720947], [0.152122, 1.952651, 14.784344], [0.152122, 1.952651, 17.847741], [2.725099, 2.032288, 11.720947], [2.725099, 2.032288, 14.784344], [2.725099, 2.032288, 17.847741], [2.725099, 2.032288, -0.0], [0.054464, 5.845782, 11.720947], [0.054464, 5.845782, 14.784344], [0.054464, 5.845782, 17.847741], [2.838998, 5.920718, 11.720947], [2.838998, 5.920718, 14.784344], [2.838998, 5.920718, 17.847741], [2.838998, 5.920718, -0.0], [0.168363, 9.734212, 11.720947], [0.168363, 9.734212, 14.784344], [0.168363, 9.734212, 17.847741], [2.741339, 9.813849, 11.720947], [2.741339, 9.813849, 14.784344], [2.741339, 9.813849, 17.847741], [2.741339, 9.813849, -0.0], [4.251767, 0.037468, 10.189249], [4.251767, 0.037468, 13.252646], [4.251767, 0.037468, 16.316043], [4.251767, 0.037468, 19.37944], [1.581132, 3.850962, 13.252646], [1.581132, 3.850962, 16.316043], [1.581132, 3.850962, 19.37944], [4.154108, 3.930599, 10.189249], [4.154108, 3.930599, 13.252646], [4.154108, 3.930599, 16.316043], [4.154108, 3.930599, 19.37944], [-1.260647, 7.835901, 13.252646], [-1.260647, 7.835901, 16.316043], [-1.260647, 7.835901, 19.37944], [1.31233, 7.915538, 10.189249], [1.31233, 7.915538, 13.252646], [1.31233, 7.915538, 16.316043], [1.31233, 7.915538, 19.37944], [-1.358306, 11.729032, 13.252646], [-1.358306, 11.729032, 16.316043], [-1.358306, 11.729032, 19.37944], [2.967738, 4.002934, 11.720947], [2.967738, 4.002934, 14.784344], [2.967738, 4.002934, 17.847741], [-0.074277, 7.763567, 11.720947], [-0.074277, 7.763567, 14.784344], [-0.074277, 7.763567, 17.847741], [-0.074277, 7.763567, -0.0], [1.338493, 1.880317, 10.189249], [1.338493, 1.880317, 13.252646], [1.338493, 1.880317, 16.316043], [1.338493, 1.880317, 19.37944], [1.554969, 9.886184, 13.252646], [1.554969, 9.886184, 16.316043], [1.554969, 9.886184, 19.37944], [4.29111, 1.048169, 11.720947], [4.29111, 1.048169, 14.784344], [4.29111, 1.048169, 17.847741], [-1.397649, 10.718332, 11.720947], [-1.397649, 10.718332, 14.784344], [-1.397649, 10.718332, 17.847741], [-1.397649, 10.718332, -0.0], [0.015121, 4.835082, 10.189249], [0.015121, 4.835082, 13.252646], [0.015121, 4.835082, 16.316043], [0.015121, 4.835082, 19.37944], [2.878341, 6.931419, 13.252646], [2.878341, 6.931419, 16.316043], [2.878341, 6.931419, 19.37944]]}, "structure_after_relaxing_A": {"symbols": ["O", "O", "O", "O", "O", "O", "O", "O", "O", "O", "O", "O", "O", "O", "O", "O", "O", "O", "O", "O", "O", "O", "O", "O", "O", "O", "O", "O", "O", "O", "O", "O", "O", "O", "O", "O", "O", "O", "O", "O", "O", "O", "Al", "Al", "Al", "Al", "Al", "Al", "Al", "Al", "Al", "Al", "Al", "Al", "Al", "Al", "Al", "Al", "Al", "Al", "Al", "Al", "Al", "Ga", "Ga", "Ga", "Ga", "Ga", "Ga", "Ga", "O", "O", "O", "O", "O", "O", "O", "O", "O", "O", "O", "O", "O", "O", "O", "O", "O", "O", "O", "O", "O", "O", "O", "O", "O", "O", "O", "O", "O", "O", "O", "O", "O", "O", "O", "O", "O", "O", "O", "O", "O", "O", "Ga", "Ga", "Ga", "Ga", "Ga", "Ga", "Ga", "Ga", "Ga", "Ga", "Ga", "Ga", "Ga", "Ga", "Ga", "Ga", "Ga", "Ga", "Ga", "Ga", "Ga", "Ga", "Ga", "Ga", "Ga", "Ga", "Ga", "Ga"], "cell": [[5.719, 0.0, 0.0], [-2.825538, 11.7665, 0.0], [0.0, 0.0, 20.911138]], "positions": [[0.151047, 1.863668, 0.022927], [0.171326, 1.855607, 2.914249], [0.176526, 1.841447, 5.822428], [0.138135, 1.857136, 8.684544], [2.75848, 2.014211, 2.910386], [2.753719, 2.007815, 5.822428], [2.772486, 2.022994, 8.70112], [0.0615, 5.854603, -0.052288], [0.068828, 5.907834, 2.8981], [0.073088, 5.921328, 5.822428], [0.074693, 5.925142, 8.752288], [2.814943, 5.838642, 2.909918], [2.820374, 5.845172, 5.822428], [2.827486, 5.852134, 8.755129], [0.18083, 9.753142, 0.005281], [0.138424, 9.759428, 2.907481], [0.139743, 9.758686, 5.822428], [0.13546, 9.746824, 8.741355], [2.716901, 9.932687, 2.914261], [2.716935, 9.925053, 5.822428], [2.712948, 9.908641, 8.735766], [4.240438, 0.061765, 1.437501], [4.233734, 0.068524, 4.366821], [4.226225, 0.055455, 7.273147], [1.577992, 3.782649, 1.445453], [1.576057, 3.776914, 4.366821], [1.577645, 3.784373, 7.274933], [1.583308, 3.834182, 10.169876], [4.097936, 3.943467, 1.441645], [4.111079, 3.930619, 4.366821], [4.11079, 3.949737, 7.274915], [-1.249611, 7.828426, 1.494193], [-1.217617, 7.835882, 4.366821], [-1.216458, 7.832121, 7.279304], [-1.235778, 7.833855, 10.176102], [1.326694, 7.97688, 1.500331], [1.317405, 7.989586, 4.366821], [1.317244, 7.985388, 7.275071], [-1.333747, 11.746581, 1.495993], [-1.340272, 11.697977, 4.366821], [-1.342891, 11.692763, 7.284441], [-1.351457, 11.688701, 10.17888], [2.932392, 3.970797, -0.026669], [2.929345, 3.965196, 2.910782], [2.92667, 3.963518, 5.822428], [2.934344, 3.975344, 8.729964], [-0.030594, 7.790523, 2.917107], [-0.033208, 7.802983, 5.822428], [-0.031491, 7.798288, 8.734211], [1.37104, 1.843905, 1.46093], [1.368495, 1.816302, 4.366821], [1.370767, 1.819074, 7.267651], [1.520927, 9.936211, 1.470715], [1.524967, 9.950199, 4.366821], [1.524596, 9.942626, 7.27577], [1.522799, 9.914338, 10.193952], [4.293025, 1.062418, -0.016156], [4.304938, 1.053294, 2.902526], [4.303078, 1.057976, 5.822428], [4.288409, 1.041748, 8.729879], [-1.408687, 10.707935, 2.915013], [-1.409616, 10.708524, 5.822428], [-1.415197, 10.687988, 8.732047], [-0.000817, 4.795491, 1.441151], [0.004311, 4.81272, 4.366821], [0.008078, 4.819403, 7.287254], [2.872917, 6.929906, 1.439941], [2.889151, 6.953781, 4.366821], [2.89047, 6.948556, 7.286315], [2.880019, 6.954224, 10.219949], [0.145452, 1.934589, 11.725837], [0.152122, 1.952651, 14.784344], [0.149445, 1.960797, 17.851537], [2.721809, 2.021828, 11.72951], [2.725099, 2.032288, 14.784344], [2.722757, 2.030732, 17.845427], [2.771314, 2.028812, 0.007254], [0.061075, 5.853177, 11.741453], [0.054464, 5.845782, 14.784344], [0.048814, 5.83672, 17.848343], [2.837891, 5.924523, 11.737352], [2.838998, 5.920718, 14.784344], [2.831759, 5.904877, 17.836169], [2.826075, 5.85219, -0.049808], [0.182718, 9.747128, 11.681752], [0.168363, 9.734212, 14.784344], [0.173079, 9.738434, 17.848348], [2.698693, 9.841373, 11.668086], [2.741339, 9.813849, 14.784344], [2.733153, 9.830387, 17.851656], [2.71209, 9.84526, 0.021918], [4.237439, 0.026396, 10.176425], [4.245748, 0.031592, 13.258904], [4.251767, 0.037468, 16.316043], [4.256269, 0.086728, 19.42221], [1.581924, 3.845609, 13.250085], [1.581132, 3.850962, 16.316043], [1.585246, 3.830653, 19.429717], [4.13676, 3.93007, 10.176836], [4.154906, 3.928593, 13.253565], [4.154108, 3.930599, 16.316043], [4.122226, 3.922767, 19.420559], [-1.262471, 7.856242, 13.248918], [-1.260647, 7.835901, 16.316043], [-1.276561, 7.846604, 19.364181], [1.325192, 7.980409, 10.166669], [1.314136, 7.923802, 13.247619], [1.31233, 7.915538, 16.316043], [1.316771, 7.925231, 19.368053], [-1.365377, 11.714806, 13.246318], [-1.358306, 11.729032, 16.316043], [-1.348354, 11.721871, 19.360329], [2.969134, 3.997713, 11.721064], [2.967738, 4.002934, 14.784344], [2.974144, 3.988938, 17.85456], [-0.069082, 7.775402, 11.717587], [-0.074277, 7.763567, 14.784344], [-0.070393, 7.76335, 17.849564], [-0.067955, 7.773021, -0.031088], [1.337065, 1.844019, 10.201895], [1.338025, 1.870953, 13.251468], [1.338493, 1.880317, 16.316043], [1.331276, 1.864899, 19.392673], [1.559876, 9.888098, 13.240605], [1.554969, 9.886184, 16.316043], [1.554921, 9.915376, 19.38598], [4.283703, 1.023907, 11.716382], [4.29111, 1.048169, 14.784344], [4.291195, 1.043588, 17.855388], [-1.4112, 10.697788, 11.716711], [-1.397649, 10.718332, 14.784344], [-1.395426, 10.710663, 17.837493], [-1.407824, 10.71941, -0.018844], [0.0089, 4.83131, 10.220776], [0.017629, 4.828934, 13.260201], [0.015121, 4.835082, 16.316043], [0.00114, 4.804805, 19.364683], [2.881833, 6.937478, 13.260683], [2.878341, 6.931419, 16.316043], [2.871921, 6.912819, 19.366475]]}}, "run_times": ["r²SCAN relaxation of a strained layer in the DFT code, 2 runs (20 atoms): 23 to 29 s each on 16 vCPUs (AMD EPYC).", "r²SCAN bands and permittivity of a strained layer in the DFT code, 2 runs (20 atoms): 80 to 107 s each on 16 vCPUs (AMD EPYC, Intel Xeon).", "r²SCAN, HSE06, dielectric-dependent hybrid and spin–orbit levels of a strained layer in the DFT code, 2 runs (20 atoms): 90 to 96 s each on 16 vCPUs (Intel Xeon).", "r²SCAN relaxation of the superlattice (140 atoms): 201 s on 16 vCPUs (AMD EPYC)."]}